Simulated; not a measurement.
{"film": "amorphous Ga–Zn oxide (Ga:Zn = 5:1)", "defect": "none", "method": "Plane-wave PAW DFT in VASP 6.6.1, with the potentials In_d, Ga_d_GW, Zn, O and H, at 450 eV, in a periodic amorphous cell of about 72 metal atoms, made self-consistent at the one k-point (¼, ¼, ¼). Each run begins with a rough one in PBEsol, which in a charged cell gives a BRMIX warning, as it starts from neutral atoms. Every run is a single point at a structure that r²SCAN relaxed in our DFT code, in a cell that a learned potential had quenched. r²SCAN and LAK are meta-GGAs, and HSE06 is a screened hybrid. A quadrupole coupling, as NMR sees it, is C_Q = eQV_zz/h, where V_zz is the largest principal value in size of the electric field gradient at the nucleus, with the atoms at rest and no spin. η is that tensor's asymmetry, from 0 to 1, and near 1 the sign of C_Q means little. Q is 2.85783 for ²H, −25.58 for ¹⁷O, 772 for ¹¹⁵In, 107 for ⁷¹Ga and 122 for ⁶⁷Zn, in mb (Pyykkö, Mol. Phys. 116, 1328, 2018), the last good to 8%. The cores are frozen, so their polarisation is left out. Semicore r²SCAN frees the s and p shells under the metals' d shells, with their _sv_GW potentials at 520 eV. In, Ga and Zn count as bonded to O within 2.65, 2.35 and 2.5 Å, and to H within 2.45, 2.2 and 2.25, and H to O within 1.3.", "film's_making": "The film is modelled by 8 cubic, periodic and stoichiometric cells of 174 atoms, with no surface and no hydrogen of their own. A learned potential cooled each from a melt, at 10 K/ps from 1,900 to 700 K, at no pressure. r²SCAN relaxed the cells to zero pressure, though a cube keeps a shear stress of about 1 GPa, and aged them: it put a vacancy (neutral, and +2) or a proton at each O, or a hydride beside each metal atom, relaxed, undid that and relaxed again, and kept any form that was over 0.04 eV lower with no O–O or metal–metal bond. A wider search can still find lower ones. A sputtered or ALD film isn't made so, and its structure may differ.", "known_errors": "Against PySCF's r²SCAN with all electrons in 11 small molecules, the gradients at In, Ga and Zn were on average 10 to 12% too small with the usual potentials, and 2 to 4% with semicore ones, which free the next s and p shells. With either they were about 4% too small at O, and 3% too large at H. In four cells of amorphous InGaZnO₄, semicore potentials raised In's by 10%, Ga's by 9% and Zn's by 4%. No value here is corrected for that. In five defects' cells with the usual potentials, a cutoff of 600 eV or four k-points moved an element's in r²SCAN by under 1% on average. No larger cell was tried, and no second code has repeated a film.", "lab_check": "Against seven measured couplings of Zn, Ga and O in crystalline oxides and hydroxides, r²SCAN's median miss was 20%, which misses our bar of 15%, LAK's 20% and HSE06's 18%. r²SCAN's were 20 to 26% too small at three Ga, 43% at the one Zn, and up to 17% too large at three O. With semicore potentials, which we tried afterwards, its median miss was 18%. We found none at In or H, or in a film.", "series": "Quadrupole couplings: perfect cells of amorphous Ga–Zn oxide (Ga:Zn = 5:1)", "cell": {"name": "cell 5", "atoms": "Ga60 Zn12 O102", "side_Å": 12.83, "film's_density_g/cm³": 5.2}, "⁷¹Ga": {"columns": "the atom (and its neighbours), its shortest and longest bonds in Å, C_Q in MHz in r²SCAN, LAK, HSE06 and semicore r²SCAN, and η in r²SCAN", "rows": ["0 (4 O) 1.85 1.87 -17.1 -17.0 -17.6 -18.9 0.43", "1 (5 O) 1.87 2.07 -11.4 -11.5 -11.9 -12.2 0.37", "2 (5 O) 1.87 2.12 -14.2 -14.2 -14.6 -15.3 0.84", "3 (4 O) 1.81 1.88 16.0 16.1 16.6 17.7 0.60", "4 (5 O) 1.88 2.04 14.0 14.0 14.3 15.5 0.58", "5 (4 O) 1.78 1.89 -22.4 -22.4 -23.4 -24.0 0.32", "6 (5 O) 1.86 2.11 -16.8 -16.9 -17.4 -18.2 0.71", "7 (4 O) 1.84 1.88 -11.2 -11.3 -11.8 -12.4 0.66", "8 (4 O) 1.84 1.90 20.7 20.9 21.6 22.7 0.34", "9 (5 O) 1.86 2.06 -8.0 -8.2 -8.4 -8.4 0.28", "10 (5 O) 1.84 2.12 -23.5 -23.8 -24.5 -25.1 0.81", "11 (4 O) 1.81 1.92 17.5 17.5 18.2 19.1 0.38", "12 (5 O) 1.87 1.99 22.2 22.3 22.8 23.5 0.16", "13 (4 O) 1.84 1.84 -19.3 -19.2 -20.1 -19.8 0.83", "14 (4 O) 1.80 1.89 -17.4 -17.5 -18.1 -19.3 0.93", "15 (4 O) 1.81 1.87 -7.0 -7.0 -7.3 -7.7 0.90", "16 (4 O) 1.82 1.87 20.1 20.1 20.5 22.1 0.67", "17 (4 O) 1.75 1.91 -24.5 -24.4 -25.6 -26.2 0.73", "18 (6 O) 1.89 2.11 17.7 17.8 18.0 18.9 0.26", "19 (4 O) 1.81 1.87 12.6 12.5 12.9 13.7 0.80", "20 (4 O) 1.80 1.89 -13.8 -13.8 -14.2 -15.0 0.86", "21 (5 O) 1.90 1.95 17.8 17.9 18.4 19.6 0.57", "22 (4 O) 1.80 1.92 18.5 18.6 19.1 20.0 0.81", "23 (4 O) 1.83 1.89 10.1 10.0 10.5 11.4 0.80", "24 (4 O) 1.82 1.90 18.1 18.1 18.7 20.1 0.85", "25 (4 O) 1.78 1.90 -15.5 -15.4 -16.4 -17.4 0.42", "26 (4 O) 1.82 1.87 10.3 10.3 10.9 11.3 0.45", "27 (5 O) 1.84 2.06 9.6 9.9 10.0 10.2 0.26", "28 (4 O) 1.83 1.90 18.1 18.3 -18.9 -19.9 1.00", "29 (4 O) 1.80 1.89 -30.8 -30.9 -32.5 -34.2 0.34", "30 (4 O) 1.82 1.84 -7.8 -7.8 8.0 8.8 0.98", "31 (4 O) 1.80 1.88 26.1 26.0 27.0 28.4 0.40", "32 (4 O) 1.78 1.87 -16.2 -16.4 -17.0 -16.8 0.99", "33 (4 O) 1.82 1.90 -12.2 -12.0 -12.6 -12.9 0.38", "34 (4 O) 1.81 1.86 -10.9 -10.8 -11.2 -11.9 0.80", "35 (5 O) 1.85 2.25 20.1 20.2 20.6 21.7 0.96", "36 (4 O) 1.82 1.88 9.8 9.9 10.2 11.3 0.52", "37 (5 O) 1.85 2.22 22.4 22.7 23.0 24.2 0.70", "38 (4 O) 1.81 1.86 15.7 15.6 16.1 17.5 0.36", "39 (4 O) 1.81 1.87 -15.5 -15.5 -16.1 -16.9 0.61", "40 (5 O) 1.86 2.08 -19.2 -19.4 -19.9 -21.1 0.63", "41 (4 O) 1.85 1.95 29.4 29.4 30.4 32.3 0.55", "42 (5 O) 1.85 2.21 -22.1 -22.4 -23.0 -24.5 0.34", "43 (4 O) 1.82 1.92 19.1 19.1 19.7 20.0 0.59", "44 (5 O) 1.87 2.18 -20.2 -20.2 -20.9 -21.5 0.77", "45 (5 O) 1.85 2.05 -17.8 -18.2 -18.4 -19.2 0.08", "46 (4 O) 1.81 1.88 22.7 22.8 23.7 24.9 0.74", "47 (5 O) 1.90 1.93 -14.7 -14.8 -15.1 -16.0 0.41", "48 (4 O) 1.81 1.85 13.3 13.3 13.8 14.8 0.47", "49 (4 O) 1.83 1.88 -7.5 -7.5 -7.7 -8.2 0.44", "50 (5 O) 1.79 2.28 -18.9 -19.1 -19.7 -20.4 0.37", "51 (4 O) 1.82 1.88 -8.9 -8.8 -9.2 -9.8 0.62", "52 (5 O) 1.83 2.03 17.8 18.0 18.5 19.7 0.57", "53 (4 O) 1.81 1.88 16.9 16.8 17.4 18.3 0.50", "54 (4 O) 1.84 2.02 -30.2 -30.7 -31.4 -33.0 0.42", "55 (5 O) 1.88 2.07 9.3 9.2 9.5 9.6 0.50", "56 (4 O) 1.81 1.96 -19.0 -19.2 -19.8 -21.1 0.81", "57 (5 O) 1.89 2.18 12.7 12.7 13.0 14.2 0.52", "58 (5 O) 1.86 2.17 -19.1 -19.2 -19.7 -21.0 0.59", "59 (5 O) 1.84 2.03 -13.9 -14.0 -14.5 -15.0 0.94"], "mean_size_of_C_Q_MHz": {"all": {"r²SCAN": 16.8, "LAK": 16.8, "HSE06": 17.4, "semicore r²SCAN": 18.2}, "the 37 with 4 O": {"r²SCAN": 16.8, "LAK": 16.8, "HSE06": 17.5, "semicore r²SCAN": 18.4}, "the 22 with 5 O": {"r²SCAN": 16.6, "LAK": 16.8, "HSE06": 17.2, "semicore r²SCAN": 18.0}}}, "⁶⁷Zn": {"columns": "the atom (and its neighbours), its shortest and longest bonds in Å, C_Q in MHz in r²SCAN, LAK, HSE06 and semicore r²SCAN, and η in r²SCAN", "rows": ["60 (6 O) 1.95 2.39 12.8 13.2 13.1 13.2 0.69", "61 (4 O) 1.91 2.03 -18.7 -18.9 -19.3 -19.9 0.88", "62 (4 O) 1.92 2.00 -13.0 -13.0 -13.5 -14.1 0.97", "63 (4 O) 1.91 2.02 19.3 19.6 19.7 19.9 0.12", "64 (5 O) 1.94 2.43 20.9 21.3 21.1 21.1 0.79", "65 (4 O) 1.89 2.01 -24.7 -24.8 -26.3 -24.7 0.33", "66 (4 O) 1.96 2.00 -8.5 -8.6 -8.7 -9.2 0.35", "67 (4 O) 1.94 2.06 -14.4 -14.6 -14.8 -15.2 0.67", "68 (4 O) 1.92 2.30 -26.0 26.4 -27.1 -26.9 1.00", "69 (4 O) 1.89 2.02 18.0 18.4 18.4 18.0 0.70", "70 (4 O) 1.89 2.01 -12.7 -12.9 -13.1 -13.0 0.61", "71 (4 O) 1.93 2.06 25.1 25.7 25.5 25.6 0.53"], "mean_size_of_C_Q_MHz": {"all": {"r²SCAN": 17.8, "LAK": 18.1, "HSE06": 18.4, "semicore r²SCAN": 18.4}, "the 10 with 4 O": {"r²SCAN": 18.0, "LAK": 18.3, "HSE06": 18.7, "semicore r²SCAN": 18.6}}}, "¹⁷O": {"columns": "the atom (and its neighbours), its shortest and longest bonds in Å, C_Q in MHz in r²SCAN, LAK, HSE06 and semicore r²SCAN, and η in r²SCAN", "rows": ["72 (Ga3) 1.84 1.90 5.83 5.48 5.96 5.84 0.40", "73 (Ga2) 1.79 1.83 -4.91 -4.68 -5.09 -4.93 0.88", "74 (Ga2Zn) 1.87 1.96 -3.73 -3.64 -3.81 -3.75 0.94", "75 (Ga3) 1.81 1.94 5.01 4.72 5.17 5.03 0.29", "76 (Ga3) 1.78 1.92 4.51 4.18 4.71 4.53 0.33", "77 (Ga2) 1.75 1.78 5.11 4.71 5.31 5.13 0.69", "78 (Ga3) 1.85 1.91 6.30 5.97 6.48 6.33 0.32", "79 (Ga3) 1.85 1.99 6.33 5.97 6.48 6.34 0.19", "80 (Ga3) 1.80 2.18 5.05 4.71 5.18 5.06 0.96", "81 (Ga3) 1.82 2.11 3.45 3.22 3.63 3.47 0.49", "82 (Ga2Zn) 1.84 1.94 5.63 5.28 5.79 5.64 0.20", "83 (Ga3) 1.85 1.95 6.61 6.31 6.73 6.63 0.23", "84 (Ga3) 1.85 1.91 5.70 5.31 5.88 5.72 0.33", "85 (Ga3Zn) 1.88 2.39 3.02 2.86 3.16 3.04 0.82", "86 (Ga3) 1.84 2.02 4.39 4.16 4.50 4.40 0.47", "87 (Ga3) 1.84 1.89 4.85 4.55 5.00 4.86 0.02", "88 (Ga3) 1.87 1.95 5.70 5.34 5.88 5.72 0.11", "89 (Ga3Zn) 1.88 2.07 2.31 2.18 2.39 2.31 0.53", "90 (Ga3) 1.89 1.97 5.57 5.21 5.78 5.59 0.05", "91 (Ga3) 1.88 1.91 6.08 5.60 6.32 6.09 0.39", "92 (Ga3) 1.84 1.95 6.05 5.70 6.24 6.07 0.35", "93 (Ga3) 1.81 1.88 4.80 4.43 5.05 4.82 0.57", "94 (Ga4) 1.88 2.21 2.84 2.72 2.89 2.85 0.78", "95 (Ga3) 1.87 1.92 5.26 5.00 5.37 5.28 0.49", "96 (Ga3) 1.86 1.99 5.72 5.41 5.87 5.74 0.28", "97 (Ga2Zn) 1.81 1.96 4.80 4.49 4.96 4.81 0.76", "98 (Ga2Zn) 1.83 2.00 6.30 5.88 6.48 6.32 0.35", "99 (Ga2Zn) 1.84 2.01 5.57 5.27 5.70 5.58 0.38", "100 (Ga3Zn) 1.87 2.18 -2.86 -2.75 -2.98 -2.87 0.83", "101 (Ga2Zn) 1.84 1.96 5.00 4.67 5.17 5.02 0.13", "102 (Ga3) 1.83 2.07 5.63 5.31 5.81 5.65 0.49", "103 (Ga3) 1.80 2.07 4.82 4.48 5.00 4.83 0.69", "104 (Ga3) 1.85 1.92 5.26 4.89 5.46 5.27 0.32", "105 (Ga2Zn2) 1.87 2.22 -3.33 -3.16 -3.43 -3.34 0.99", "106 (Ga3) 1.84 1.99 3.82 3.59 3.95 3.82 0.37", "107 (Ga2Zn) 1.86 2.02 -4.30 -4.13 -4.46 -4.32 0.90", "108 (Ga3) 1.86 1.90 6.23 5.92 6.38 6.25 0.33", "109 (Ga3) 1.81 1.98 5.83 5.49 6.03 5.85 0.55", "110 (Ga3) 1.82 1.91 6.11 5.76 6.27 6.13 0.23", "111 (Ga3) 1.88 1.96 5.84 5.40 6.09 5.86 0.25", "112 (Ga3) 1.83 1.91 5.52 5.18 5.72 5.55 0.34", "113 (Ga2Zn) 1.83 1.98 5.48 5.16 5.64 5.49 0.55", "114 (Ga3) 1.85 1.89 5.54 5.23 5.73 5.56 0.22", "115 (Ga3) 1.86 1.94 5.23 4.92 5.42 5.25 0.82", "116 (Ga2Zn2) 1.88 2.30 -3.16 -2.97 -3.33 -3.18 0.59", "117 (Ga3) 1.82 2.12 5.29 4.94 5.50 5.30 0.26", "118 (GaZn2) 1.80 1.95 5.31 4.88 5.51 5.31 0.55", "119 (Ga3) 1.84 1.94 5.43 5.08 5.63 5.44 0.41", "120 (Ga2Zn) 1.82 1.91 5.39 4.93 5.60 5.41 0.17", "121 (Ga2Zn) 1.83 1.96 5.73 5.29 5.95 5.74 0.13", "122 (Ga3) 1.85 2.06 4.91 4.71 4.99 4.92 0.88", "123 (Ga2Zn) 1.83 2.00 -5.32 -5.07 -5.51 -5.34 0.85", "124 (Ga2Zn) 1.86 1.89 5.20 4.92 5.34 5.21 0.83", "125 (Ga3Zn) 1.86 2.43 2.11 1.98 2.25 2.12 0.86", "126 (Ga3) 1.83 1.88 5.91 5.48 6.13 5.93 0.34", "127 (Ga3) 1.82 1.95 6.28 5.83 6.50 6.30 0.35", "128 (Ga2Zn) 1.78 2.32 5.32 4.95 5.53 5.33 0.70", "129 (Ga3) 1.88 1.89 6.07 5.70 6.27 6.09 0.23", "130 (Ga3) 1.81 1.88 5.05 4.65 5.29 5.08 0.45", "131 (Ga2Zn) 1.84 1.92 4.76 4.54 4.89 4.78 0.58", "132 (Ga3Zn) 1.87 2.06 -2.67 -2.58 -2.74 -2.69 0.77", "133 (Ga2Zn) 1.81 2.02 5.30 5.10 5.39 5.31 0.83", "134 (Ga3) 1.87 2.11 3.35 3.14 3.52 3.36 0.67", "135 (Ga2Zn) 1.82 2.26 3.08 2.93 3.21 3.09 0.98", "136 (Ga2Zn) 1.81 1.98 6.07 5.63 6.26 6.08 0.02", "137 (Ga2Zn) 1.81 1.94 4.86 -4.50 5.03 4.87 0.95", "138 (GaZn2) 1.83 1.94 4.59 4.28 4.71 4.60 0.23", "139 (Ga3) 1.83 1.94 5.03 4.80 5.13 5.05 0.35", "140 (Ga4) 1.87 2.11 2.66 2.53 2.75 2.66 0.40", "141 (Ga2Zn) 1.82 1.89 5.19 4.73 5.44 5.21 0.48", "142 (Ga3) 1.80 2.17 -5.48 -5.27 -5.60 -5.49 0.96", "143 (Ga2Zn) 1.81 2.01 5.23 4.84 5.41 5.24 0.51", "144 (Ga2Zn) 1.84 2.08 5.53 5.21 5.73 5.54 0.46", "145 (Ga3) 1.84 2.00 5.53 5.24 5.70 5.54 0.76", "146 (Ga2Zn) 1.85 2.06 5.97 5.68 6.09 5.98 0.48", "147 (Ga2Zn) 1.85 1.94 6.67 6.34 6.79 6.70 0.26", "148 (Ga4) 1.90 2.25 -3.28 -3.18 3.38 -3.29 0.99", "149 (Ga3) 1.89 1.92 4.43 4.24 4.54 4.44 0.51", "150 (Ga2Zn) 1.82 1.99 5.57 5.25 5.74 5.58 0.55", "151 (Ga3) 1.84 1.99 4.22 3.94 4.35 4.23 0.94", "152 (Ga2Zn) 1.82 2.01 5.35 4.93 5.57 5.36 0.47", "153 (Ga3) 1.84 1.87 4.94 4.56 5.15 4.96 0.26", "154 (Ga2Zn) 1.82 1.92 5.72 5.36 5.90 5.73 0.24", "155 (Ga3) 1.83 2.02 5.76 5.38 5.95 5.78 0.57", "156 (GaZn2) 1.82 1.91 5.00 4.59 5.20 5.01 0.56", "157 (Ga2Zn) 1.86 2.01 5.51 5.12 5.71 5.51 0.46", "158 (Ga3) 1.81 1.93 5.54 5.10 5.76 5.56 0.61", "159 (Ga2Zn) 1.81 1.94 5.68 5.25 5.86 5.70 0.48", "160 (Ga2Zn) 1.82 2.02 3.60 3.46 3.72 3.61 0.59", "161 (Ga2Zn) 1.85 1.97 5.09 4.78 5.27 5.10 0.60", "162 (Ga3) 1.89 1.92 6.19 5.78 6.41 6.21 0.43", "163 (Ga3) 1.87 1.89 5.85 5.51 6.02 5.87 0.20", "164 (Ga3) 1.87 1.92 5.26 4.97 5.42 5.28 0.34", "165 (GaZn2) 1.81 2.13 4.86 4.48 5.05 4.86 0.73", "166 (Ga3) 1.85 2.05 5.79 5.48 5.94 5.80 0.36", "167 (Ga2Zn) 1.84 1.97 5.55 5.19 5.73 5.56 0.61", "168 (Ga2Zn) 1.80 1.98 -5.31 -5.05 -5.48 -5.33 0.81", "169 (Ga2Zn) 1.82 2.28 4.94 4.61 5.10 4.95 0.61", "170 (Ga3Zn) 1.88 2.28 3.17 3.02 3.28 3.18 0.93", "171 (Ga3) 1.87 2.04 4.73 4.56 4.85 4.75 0.44", "172 (Ga3) 1.85 1.90 4.48 4.21 4.62 4.49 0.12", "173 (Ga3) 1.84 1.98 4.49 4.22 4.65 4.50 0.90"], "mean_size_of_C_Q_MHz": {"all": {"r²SCAN": 5.01, "LAK": 4.71, "HSE06": 5.17, "semicore r²SCAN": 5.02}, "the 89 with 3 metals": {"r²SCAN": 5.28, "LAK": 4.95, "HSE06": 5.45, "semicore r²SCAN": 5.29}, "the 11 with 4 metals": {"r²SCAN": 2.85, "LAK": 2.72, "HSE06": 2.96, "semicore r²SCAN": 2.87}}}, "run_times": ["r²SCAN ground state, with core levels and field gradients, in VASP (174 atoms): 496 s on 16 vCPUs (Intel Xeon).", "LAK ground state, with core levels and field gradients, in VASP (174 atoms): 611 s on 16 vCPUs (Intel Xeon).", "HSE06 ground state, with core levels and field gradients, in VASP (174 atoms): 2,355 s on 16 vCPUs (Intel Xeon).", "semicore r²SCAN ground state, with core levels and field gradients, in VASP (174 atoms): 3,608 s on 16 vCPUs (AMD EPYC)."]}